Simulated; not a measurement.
{"material": "Hf0.5Zr0.5O2 with Nb on 12.5% of the cation sites and N on 6.25% of the anion sites, stress-free", "series": ["Hf0.5Zr0.5O2 with n Nb on cation sites and n N on anion sites, in a cell of 32 formula units, stress-free: the number n changes", "Fluorite oxides with 4 Nb on cation sites and 4 N on anion sites, in a cell of 32 formula units, stress-free: the host changes", "Hf0.5Zr0.5O2 with 4 X on cation sites and 4 N on anion sites, in a cell of 32 formula units, stress-free: the element X changes"], "method": "Plane-wave PAW DFT in our DFT code, with static nuclei, in a neutral periodic cell of 32 formula units, Hf14Zr14Nb4O60N4. Structures were searched with the learned potential PET-MAD, which also proposed the steps, and relaxed on r²SCAN+rVV10's forces at the k-point (¼, ¼, ¼). Values in r²SCAN, PBEsol and LDA are each relaxed again in that functional, on its own lattice, and HSE06's are single points on the r²SCAN+rVV10 structures. Energies, gaps and charges are taken on four k-points that include Γ, after a search for lower electronic states, which also tries spin in the main method, and in the others if the gap is narrow. A gap is between the last filled and the first empty level there, a defect's included. The smooth cutoff is centred at 570 eV, or 510 eV in HSE06. The cell's edges are free and its angles held. The polar phase's long axis is a, its polar and spacer layers alternate along b, and its polar axis is c. Space groups are those of the pure oxides. The starting state was tested for a plateau by relaxing its atoms further, towards 0.001 eV/Å, and then its cell if they moved, and any fall of over 0.5 meV per formula unit was kept. The reversed states and any minimum on a route weren't tested so. The cations are in one fixed quasi-random arrangement. Coordinations are Hoppe's effective ones, with their weighted bond lengths. The dopants' and vacancies' sites aren't searched again in the reversed state, so it can differ in energy. Uniform reversal is a climbing elastic band on which the rows of anions along c are held in step, as is the ions' net shift along a and b. The atoms are otherwise free. A barrier is its top over the starting state. That top wasn't tested for a second unstable direction, so a lower way may lie beside it. The polarisation is half the charge that a reversal moves along c, by Berry phases. Those phases, and the images' and the reversed state's energies, are at (¼, ¼, ¼). The steepest slope is the field along c at which the band's own path would run downhill throughout. Nothing is relaxed in a field, so it only estimates the intrinsic coercive field. Real films switch by nuclei and moving walls, at lower fields. The free path holds no atoms, and its barrier depends on the cell's size. It was searched with PET-MAD, on which its way between the saddles rests. The other methods have only the saddle that is highest in the main one.", "known_errors": ["The checks against measurements give mean differences, for r²SCAN+rVV10 unless another method is named. Our marks were set beforehand. A value's is in brackets, and changes between compositions or stresses have to be within 50% of their size, with 80% going the right way.", "The polarisation by the tetragonal route, against spontaneous ones inferred from Y-doped HfO2 films: 12% off on 3 values (mark 20%). This met our marks.", "That polarisation, against √3 times the remanent one of (111) HfO2 films with Ce, Y or Zr: 2.1 times as large on 5 values (mark 20%); the changes are 46% off; 2 of 2 go the right way. This missed our marks. A remanent value counts only the part of a film that is polar and switches.", "The steepest slope of a uniform reversal's energy against its polarisation, on the route where it's least, against the coercive fields along c of (111) HfO2 films with Ce, Y or Zr: 7.7 times as large on 5 values (mark 50%). This missed our marks. Films switch by nuclei and moving walls.", "Barriers have no measured values. Other dopants weren't checked, nor the effects of vacancies or strain.", "VASP's r²SCAN+rVV10 differs by 4% on 22 barriers (of 74 meV per formula unit on average).", "In undoped crystals, on 24 barriers (of 106 meV per formula unit on average), the differences from the RPA are 5% for r²SCAN+rVV10, 7% for r²SCAN, 5% for PBEsol, 9% for LDA and 12% for HSE06.", "The free path is searched twice, the second time harder, and the lower sound one is kept. ", "Our DFT code warns that the Berry phases' mesh is coarse, but 2×2×4 k-points changed 15 polarisations by 0.3% at most.", "Another quasi-random arrangement of the dopants changed 48 uniform barriers by 11% on average, and 37 meV per formula unit at most."], "doubts": ["Some of these results are doubtful; see the notes after them."], "starting_state": {"r²SCAN+rVV10": {"a_b_c_A": [5.242, 5.018, 5.056], "volume_per_cation_site_A3": 33.25, "by_element": {"Nb": {"bond_A": 2.068, "bader_charge_e": 2.76}, "Hf": {"coordination": 6.8, "bond_A": 2.132, "bader_charge_e": 2.72}, "Zr": {"coordination": 6.7, "bond_A": 2.147, "bader_charge_e": 2.68}, "O": {"coordination": 3.4, "bond_A": 2.13, "bader_charge_e": -1.34}, "N": {"coordination": 3.6, "bond_A": 2.094, "bader_charge_e": -1.55}}, "mean_anion_shifts_from_fluorite_A": {"tetragonal_along_a": 0.359, "polar_along_c": 0.286, "antipolar_along_c": 0.283}}, "gap_eV": {"r²SCAN+rVV10": 3.01, "HSE06": 3.91}}, "uniform_reversal": {"by the tetragonal structure": {"motion": "The threefold oxygens go back through their fluorite sites, and the same layers end polar.", "barrier_meV_per_formula_unit": {"r²SCAN+rVV10": 56.8, "r²SCAN": 52.8, "PBEsol": 58.0, "LDA": 60.3, "HSE06": 50.6}, "polarisation_uC_per_cm2": {"r²SCAN+rVV10": 54.4, "r²SCAN": 52.3, "PBEsol": 55.3, "LDA": 57.6}, "steepest_slope_as_a_field_there_and_back_MV_per_cm": {"r²SCAN+rVV10": [12.2, 14.0], "r²SCAN": [11.1, 12.6], "PBEsol": [12.6, 14.4], "LDA": [13.9, 16.0]}, "reversed_state's_energy_meV_per_formula_unit": {"r²SCAN+rVV10": -1.8, "r²SCAN": -1.9, "PBEsol": -2.2, "LDA": -2.4}, "r²SCAN+rVV10": {"tetragonal_minimum": "a distorted one, in which only 57% of the Hf and Zr that could have eight bonds keep them", "anions'_mean_travel_against_the_cations_A": 0.574, "effective_charge_of_an_anion_over_that_travel_e": -1.97, "images": {"charge_switched_uC_per_cm2": [0.0, 8.5, 17.6, 27.4, 36.9, 48.1, 57.1, 66.4, 76.6, 85.5, 93.8, 101.5, 108.9], "energy_meV_per_formula_unit": [0.0, 10.3, 32.5, 51.1, 56.8, 50.6, 44.1, 49.5, 54.9, 48.5, 29.6, 8.0, -1.8], "largest_force_left_eV_per_A": 0.05}}, "top": {"r²SCAN+rVV10": {"a_b_c_A": [5.23, 5.058, 5.069], "volume_per_cation_site_A3": 33.53, "by_element": {"Nb": {"coordination": 5.2, "bond_A": 2.002, "bader_charge_e": 2.73}, "Hf": {"coordination": 6.3, "bond_A": 2.121, "bader_charge_e": 2.73}, "Zr": {"bond_A": 2.147, "bader_charge_e": 2.69}, "O": {"coordination": 3.1, "bond_A": 2.119, "bader_charge_e": -1.34}, "N": {"coordination": 3.0, "bond_A": 2.049, "bader_charge_e": -1.55}}, "mean_anion_shifts_from_fluorite_A": {"tetragonal_along_a": 0.321, "polar_along_c": 0.092, "antipolar_along_c": 0.087}}, "gap_eV": {"r²SCAN+rVV10": 2.98, "HSE06": 3.89}}}, "with the layers changing roles": {"motion": "The spacer layers turn polar as the polar ones turn into spacers. Halfway is the Pbcn structure, or the tetragonal one where the antipolar shift vanishes.", "barrier_meV_per_formula_unit": {"r²SCAN+rVV10": 95.8, "r²SCAN": 68.4, "HSE06": 57.4}, "HSE06_along_the_band": {"about": "The r²SCAN+rVV10 top is image 8, where the start is 0. HSE06 was run on each inner image whose r²SCAN+rVV10 energy over the start is positive and exceeds 80% of HSE06's at that top, and its highest counts as its top. Its own path wasn't relaxed.", "energy_by_image_meV_per_formula_unit": {"2": 30.2, "3": 45.1, "4": 38.8, "5": 26.1, "6": 14.2, "7": 29.6, "8": 51.7, "9": 57.4, "10": 49.8, "11": 34.5}}, "another_way": "In r²SCAN+rVV10 this band keeps an antipolar shift halfway, as the Pbcn structure does. A second band to the same state, begun by the tetragonal structure, has a barrier of 74.6 meV per formula unit. So this route's other values aren't for the lowest way to that state.", "polarisation_uC_per_cm2": {"r²SCAN+rVV10": 56.5, "r²SCAN": 53.9, "PBEsol": 57.4, "LDA": 60.0}, "steepest_slope_as_a_field_there_and_back_MV_per_cm": {"r²SCAN+rVV10": [14.4, 11.4], "r²SCAN": [13.0, 8.4]}, "reversed_state's_energy_meV_per_formula_unit": {"r²SCAN+rVV10": 29.6, "r²SCAN": 28.7, "PBEsol": 33.2, "LDA": 35.0}, "no_field": "In PBEsol and LDA the band takes another way, or is too irregular for one.", "antipolar_shift_near_halfway_A": {"r²SCAN+rVV10": 0.39, "r²SCAN": 0.39, "PBEsol": 0.02, "LDA": 0.02}, "r²SCAN+rVV10": {"anions'_mean_travel_against_the_cations_A": 0.577, "effective_charge_of_an_anion_over_that_travel_e": -2.03, "images": {"charge_switched_uC_per_cm2": [0.0, 11.2, 23.5, 35.7, 47.6, 53.8, 58.3, 62.7, 70.5, 79.2, 89.8, 101.6, 113.0], "energy_meV_per_formula_unit": [0.0, 14.2, 49.3, 78.5, 88.7, 86.5, 83.7, 88.9, 96.1, 89.7, 69.0, 42.2, 29.6], "largest_force_left_eV_per_A": 0.06}}, "top": {"r²SCAN+rVV10": {"a_b_c_A": [5.53, 5.003, 5.12], "volume_per_cation_site_A3": 35.42, "by_element": {"Nb": {"coordination": 5.2, "bond_A": 1.995, "bader_charge_e": 2.75}, "Hf": {"bond_A": 2.084, "bader_charge_e": 2.73}, "Zr": {"coordination": 5.8, "bond_A": 2.104, "bader_charge_e": 2.69}, "O": {"coordination": 2.9, "bond_A": 2.087, "bader_charge_e": -1.34}, "N": {"coordination": 2.4, "bond_A": 1.979, "bader_charge_e": -1.53}}, "mean_anion_shifts_from_fluorite_A": {"tetragonal_along_a": 0.493, "polar_along_c": -0.078, "antipolar_along_c": 0.309}}, "gap_eV": {"r²SCAN+rVV10": 3.12, "HSE06": 3.98}}}, "across the cation planes": {"motion": "The threefold oxygens go on through a plane of cations, by the Pbcm structure. That moves charge the opposite way to the other two routes.", "barrier_meV_per_formula_unit": {"r²SCAN+rVV10": 130.3, "r²SCAN": 140.1, "PBEsol": 132.1, "LDA": 133.3, "HSE06": 154.8}, "polarisation_uC_per_cm2": {"r²SCAN+rVV10": 66.7, "r²SCAN": 68.2, "PBEsol": 66.3, "LDA": 66.1}, "steepest_slope_as_a_field_there_and_back_MV_per_cm": {"r²SCAN+rVV10": [14.6, 14.5], "r²SCAN": [15.2, 15.1], "PBEsol": [15.4, 15.5], "LDA": [16.4, 16.7]}, "reversed_state's_energy_meV_per_formula_unit": {"r²SCAN+rVV10": 7.4, "r²SCAN": 8.2, "PBEsol": 6.4, "LDA": 5.5}, "r²SCAN+rVV10": {"anions'_mean_travel_against_the_cations_A": 0.683, "effective_charge_of_an_anion_over_that_travel_e": -2.03, "images": {"charge_switched_uC_per_cm2": [0.0, 9.3, 20.6, 34.1, 49.9, 67.4, 84.4, 99.8, 112.9, 124.0, 133.4], "energy_meV_per_formula_unit": [0.0, 9.8, 39.2, 79.4, 115.4, 130.3, 116.8, 85.1, 47.4, 17.6, 7.4], "largest_force_left_eV_per_A": 0.05}}, "top": {"r²SCAN+rVV10": {"a_b_c_A": [5.264, 4.957, 5.007], "volume_per_cation_site_A3": 32.65, "by_element": {"Nb": {"bond_A": 2.02, "bader_charge_e": 2.74}, "Hf": {"coordination": 6.4, "bond_A": 2.125, "bader_charge_e": 2.71}, "Zr": {"coordination": 6.1, "bond_A": 2.129, "bader_charge_e": 2.66}, "O": {"coordination": 3.0, "bond_A": 2.1, "bader_charge_e": -1.33}, "N": {"coordination": 3.7, "bond_A": 2.085, "bader_charge_e": -1.55}}, "mean_anion_shifts_from_fluorite_A": {"tetragonal_along_a": 0.363, "polar_along_c": 0.624, "antipolar_along_c": 0.624}}, "gap_eV": {"r²SCAN+rVV10": 3.07, "HSE06": 3.97}}}}, "easiest_uniform_route": {"r²SCAN+rVV10": "by the tetragonal structure", "r²SCAN": "by the tetragonal structure", "HSE06": "by the tetragonal structure", "note": "r²SCAN+rVV10 counts the second band with the layers changing roles. The other methods have only the first bands."}, "lowest_free_path_found": {"search": "PET-MAD relaxed 14 paths, towards 3 reversed states. The one that was kept, by its r²SCAN+rVV10 top, began as the route by the tetragonal structure, taken as a moving front. It has 2 high summits in PET-MAD, of which r²SCAN+rVV10 refined 1. No path began from the second, lower band with the layers changing roles, which might have led to a lower one.", "barrier_meV_per_formula_unit": {"r²SCAN+rVV10": 50.3, "r²SCAN": 47.8, "PBEsol": 50.6, "LDA": 49.4, "HSE06": 45.9}, "r²SCAN+rVV10": {"barrier_eV_per_cell": 1.61, "barrier_over_the_lowest_uniform_one": 0.89, "rows_of_oxygen_at_the_top": {"under a fifth of the way": 1, "on their way": 7, "over four fifths of the way": 0}}, "top": {"r²SCAN+rVV10": {"a_b_c_A": [5.21, 5.053, 5.07], "volume_per_cation_site_A3": 33.37, "by_element": {"Nb": {"coordination": 5.3, "bond_A": 2.001, "bader_charge_e": 2.73}, "Hf": {"coordination": 6.4, "bond_A": 2.129, "bader_charge_e": 2.73}, "Zr": {"coordination": 6.6, "bond_A": 2.15, "bader_charge_e": 2.69}, "O": {"coordination": 3.2, "bond_A": 2.125, "bader_charge_e": -1.34}, "N": {"coordination": 3.0, "bond_A": 2.044, "bader_charge_e": -1.55}}, "mean_anion_shifts_from_fluorite_A": {"tetragonal_along_a": 0.304, "polar_along_c": 0.069, "antipolar_along_c": 0.06}}, "gap_eV": {"r²SCAN+rVV10": 2.99, "HSE06": 3.91}}}, "changes": {"from": "Hf0.5Zr0.5O2, stress-free", "the barrier to uniform reversal by the tetragonal structure, in meV per formula unit": {"r²SCAN+rVV10": -5.4, "r²SCAN": -8.3, "PBEsol": -1.2, "LDA": 3.4, "HSE06": -8.8, "methods_agree_on_the_sign": "no"}, "the barrier to uniform reversal with the layers changing roles, in meV per formula unit": {"r²SCAN+rVV10": -2.5, "r²SCAN": -1.7, "HSE06": 3.1, "methods_agree_on_the_sign": "no among these, but there is no value in PBEsol and LDA"}, "the barrier to uniform reversal across the cation planes, in meV per formula unit": {"r²SCAN+rVV10": -17.9, "r²SCAN": -21.7, "PBEsol": -20.3, "LDA": -15.0, "HSE06": -26.7, "methods_agree_on_the_sign": "yes"}, "the barrier on the lowest free path found, in meV per formula unit": {"methods_agree_on_the_sign": "yes", "note": "The two paths lead to different reversed states, by different routes, which the methods can rank differently."}, "the polarisation that reverses by the tetragonal structure, in μC/cm²": {"r²SCAN+rVV10": 0.6, "r²SCAN": 0.3, "PBEsol": 0.8, "LDA": 0.9, "methods_agree_on_the_sign": "too close to tell"}, "the polarisation that reverses across the cation planes, in μC/cm²": {"r²SCAN+rVV10": -0.6, "r²SCAN": -0.3, "PBEsol": -0.7, "LDA": -0.6, "methods_agree_on_the_sign": "too close to tell"}}, "r²SCAN+rVV10_structure_at_the_top_by_the_tetragonal_structure": {"cell_A": [[10.46, 0.0, 0.0], [0.0, 10.117, 0.0], [0.0, 0.0, 10.138]], "fractional_positions": {"Nb": "0.0062 0.0069 0.0137; 0.2517 0.5198 0.2727; 0.5023 0.5215 0.5312; 0.4925 0.7359 0.7572", "Hf": "0.0122 0.0095 0.4998; 0.9876 0.2420 0.7516; 0.0065 0.5001 0.5048; 0.9903 0.7500 0.2601; 0.2631 0.2545 0.5165; 0.2499 0.7506 0.5084; 0.5082 0.2573 0.2767; 0.4902 0.2517 0.7667; 0.5098 0.5096 0.0143; 0.5002 0.7401 0.2726; 0.7357 0.0008 0.7678; 0.7480 0.2434 0.0061; 0.7544 0.2334 0.5082; 0.7588 0.7454 0.0125", "Zr": "0.9922 0.2374 0.2468; 0.0057 0.4884 0.0098; 0.9954 0.7516 0.7619; 0.2556 0.0088 0.2636; 0.2423 0.0065 0.7587; 0.2635 0.2602 0.0292; 0.2332 0.5067 0.7620; 0.2565 0.7498 0.0083; 0.4984 0.0003 0.0197; 0.4986 0.9970 0.5189; 0.7384 0.9978 0.2627; 0.7537 0.4926 0.2575; 0.7494 0.4996 0.7546; 0.7613 0.7398 0.5157", "O": "0.1490 0.1210 0.1279; 0.1116 0.1409 0.3809; 0.1448 0.1367 0.6330; 0.0876 0.1161 0.8784; 0.1008 0.3758 0.1508; 0.1779 0.4027 0.4118; 0.0857 0.3889 0.6534; 0.1607 0.3778 0.9057; 0.1577 0.6287 0.1455; 0.1028 0.6336 0.3851; 0.1407 0.6376 0.6363; 0.0993 0.6240 0.8892; 0.0853 0.8779 0.1344; 0.1552 0.8871 0.3900; 0.0853 0.8897 0.6425; 0.1623 0.8692 0.8821; 0.4018 0.1341 0.1489; 0.3575 0.1229 0.3969; 0.3952 0.1215 0.6460; 0.3419 0.1160 0.8990; 0.3443 0.3772 0.1824; 0.4310 0.3609 0.4351; 0.3340 0.3587 0.6738; 0.4157 0.3588 0.9241; 0.4020 0.6270 0.1414; 0.3538 0.6113 0.8945; 0.3395 0.8815 0.1362; 0.4019 0.8701 0.3940; 0.3397 0.8708 0.6429; 0.4177 0.8567 0.8982; 0.6478 0.1380 0.1453; 0.6044 0.1204 0.3939; 0.6437 0.1318 0.6424; 0.5943 0.1370 0.8945; 0.5937 0.3888 0.1506; 0.6706 0.3622 0.3837; 0.5849 0.3873 0.6500; 0.6586 0.3951 0.9019; 0.6520 0.6338 0.1455; 0.6054 0.6167 0.3953; 0.5973 0.6509 0.8998; 0.5800 0.8942 0.1742; 0.6533 0.8781 0.4218; 0.5753 0.8925 0.6826; 0.6706 0.9054 0.9337; 0.8583 0.1175 0.3819; 0.8943 0.1111 0.6287; 0.8431 0.1323 0.8714; 0.8492 0.3650 0.1340; 0.9188 0.3683 0.3857; 0.8386 0.3605 0.6381; 0.9071 0.3723 0.8841; 0.9059 0.6175 0.1294; 0.8557 0.6190 0.3803; 0.8983 0.6152 0.6309; 0.8485 0.6288 0.8777; 0.8290 0.8452 0.1741; 0.9108 0.8631 0.4125; 0.8291 0.8531 0.6742; 0.9152 0.8704 0.9186", "N": "0.3562 0.6156 0.3915; 0.3896 0.6201 0.6454; 0.6339 0.6363 0.6460; 0.8950 0.1033 0.1226"}}, "notes_on_the_results": {"doubts": ["In PBEsol the band with the layers changing roles settled on another way than in r²SCAN+rVV10, so its top (75.3 meV per formula unit) isn't counted as this route's barrier.", "In LDA the band with the layers changing roles settled on another way than in r²SCAN+rVV10, so its top (78.7 meV per formula unit) isn't counted as this route's barrier."]}, "run_times": ["tighter r²SCAN+rVV10 relaxations of the phases in our DFT code, 15 runs (96 atoms): 47 to 416 s each on 8 vCPUs (AMD EPYC, Intel Xeon).", "one route's r²SCAN+rVV10 relaxations and elastic bands in our DFT code, with starts and steps from PET-MAD, 5 runs (96 atoms): 617 to 1,227 s each on 8 vCPUs (AMD EPYC, Intel Xeon).", "a search for paths with PET-MAD, and its r²SCAN+rVV10 saddles in our DFT code, 2 runs (96 atoms): 1,472 to 1,502 s each on 16 vCPUs (Intel Xeon).", "r²SCAN+rVV10 single points in our DFT code, with a search for lower electronic states and Bader charges (96 atoms): 3,715 s on 8 vCPUs (Intel Xeon).", "the phases, bands and saddle relaxed again in r²SCAN, in our DFT code, with steps from PET-MAD (96 atoms): 4,093 s on 8 vCPUs (Intel Xeon).", "tighter r²SCAN relaxations of the phases in our DFT code (96 atoms): 251 s on 8 vCPUs (Intel Xeon).", "r²SCAN single points in our DFT code, with a search for lower electronic states (96 atoms): 954 s on 8 vCPUs (Intel Xeon).", "the phases, bands and saddle relaxed again in PBEsol, in our DFT code, with steps from PET-MAD (96 atoms): 4,509 s on 8 vCPUs (Intel Xeon).", "tighter PBEsol relaxations of the phases in our DFT code (96 atoms): 197 s on 8 vCPUs (Intel Xeon).", "PBEsol single points in our DFT code, with a search for lower electronic states (96 atoms): 191 s on 8 vCPUs (Intel Xeon).", "the phases, bands and saddle relaxed again in LDA, in our DFT code, with steps from PET-MAD (96 atoms): 2,833 s on 8 vCPUs (AMD EPYC).", "tighter LDA relaxations of the phases in our DFT code (96 atoms): 165 s on 8 vCPUs (Intel Xeon).", "LDA single points in our DFT code, with a search for lower electronic states (96 atoms): 133 s on 8 vCPUs (AMD EPYC).", "HSE06 single points in our DFT code, with a search for lower electronic states (96 atoms): 3,199 s on 16 vCPUs (Intel Xeon).", "r²SCAN+rVV10 single points in our DFT code, with a search for lower electronic states and Berry phases (96 atoms): 2,058 s on 16 vCPUs (Intel Xeon).", "r²SCAN single points in our DFT code, with a search for lower electronic states and Berry phases (96 atoms): 4,974 s on 8 vCPUs (Intel Xeon).", "PBEsol single points in our DFT code, with a search for lower electronic states and Berry phases (96 atoms): 580 s on 8 vCPUs (Intel Xeon).", "LDA single points in our DFT code, with a search for lower electronic states and Berry phases (96 atoms): 424 s on 8 vCPUs (AMD EPYC).", "r²SCAN+rVV10 single points in our DFT code, with a search for lower electronic states, 3 runs (96 atoms): 159 to 212 s each on 16 vCPUs (AMD EPYC, AMD EPYC 9755, Intel Xeon).", "HSE06 single points in our DFT code, with a search for lower electronic states (96 atoms): 84 s on one H100."]}